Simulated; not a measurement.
{"formula": "TaCoB4", "space_group": "P6/mmm", "property": "electric field gradients and quadrupole couplings", "method": {"name": "r²SCAN", "program": "dft", "known_error": "In our tests on 74 crystals, 83 quadrupole couplings of various elements lay typically 10% from the measured ones, and within 25% four times in five, though small ones can be far off."}, "notes": ["The gradients are for atoms at rest. Vzz is the tensor's principal value of largest size. A coupling is the size of eQVzz/h, for the isotope's tabulated quadrupole moment Q (Stone, IAEA, INDC(NDS)-0833, 2021).", "Spin–orbit coupling is left out, which can move the gradients at and beside Ta. In our tests it moved some heavy elements' by next to nothing, and Bi's in Bi₂Se₃ by over half.", "The remaining notes are on the crystal's structure and ground state.", "r²SCAN puts the magnetic metals Cr, Fe and Co too low in energy beside many of their compounds, so one that has been made can seem unstable, most of all where that element is among its competing phases."], "caution": "Some of these results are doubtful; see the notes after them.", "structure": {"cell": {"a": 3.074, "c": 5.935}, "sites": [["Ta", "1a", 0, 0, 0], ["Co", "1b", 0, 0, 0.5], ["B", "4h", "1/3", "2/3", 0.2738]], "relaxed_in": "r²SCAN", "starting_structure": "a calculated one from the Open Quantum Materials Database"}, "values": {"sites": {"Ta": {"Vzz_1e21_V_per_m2": 12.8, "asymmetry": 0.0, "isotope": "181Ta", "quadrupole_coupling_size_MHz": 977, "highest_NQR_line_MHz": 209}, "Co": {"Vzz_1e21_V_per_m2": 4.83, "asymmetry": 0.0, "isotope": "59Co", "quadrupole_coupling_size_MHz": 49.1, "highest_NQR_line_MHz": 10.5}, "B": {"Vzz_1e21_V_per_m2": 0.62, "asymmetry": 0.0, "Vzz_axis": "along c", "isotope": "11B", "quadrupole_coupling_size_MHz": 0.612, "highest_NQR_line_MHz": 0.306}}}, "ground_state": {"method": "r²SCAN", "program": "dft", "energy_above_hull_meV_per_atom": 135, "magnetic_order": "none"}, "notes_on_the_results": {"notes": ["By Löwdin's projections, B's p orbital along the axis of Vzz holds 0.87 electrons, and the two across it 0.89 each on average. These counts move charge from anions to cations, so they compare only between sites with like neighbours, and to about 0.03 electron. In our tests an imbalance of under 0.2 electron followed the gradient poorly.", "At Ta and Co, a coarser mesh of k-points may change the gradient by up to a quarter, or by 0.04 × 10²¹ V/m² where it is small."]}, "run_times": {"this_property": ["r²SCAN single point with electric field gradients, 2 runs (6 atoms): 9 s (4,851 k-points) and 17 s (10,206 k-points) on 4 vCPUs (AMD EPYC).", "r²SCAN single point (6 atoms, 2,304 k-points): 9 s on 4 vCPUs (AMD EPYC).", "Together these used 2.3 vCPU-minutes."]}}